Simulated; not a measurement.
{"fragment": "Ti(N(CH3)2)2Cl", "formula": "TiC4H12N2Cl", "face": "C49-TiSi₂(021)", "about": "Part of a network of reactions for the thermal atomic layer deposition of TiSi2 on itself. The slab was cut from the crystal at rev-vdW-DF2's lattice (a = 3.537, b = 13.585, c = 3.572 Å), and is 8.6 Å thick, with its lowest 56% of atoms held and Si outermost. In rev-vdW-DF2 it had the lowest surface energy, by only 0.1%, of 34 endings of 9 low-index faces that aren't polar, each in its smallest cell, at chemical potentials midway between those of the film's equilibria with its two neighbouring solids. In rev-vdW-DF2's tests of this slab with Cl, CO and an adatom, a finer k-mesh than the energies' moved an energy of adsorption by up to 0.010 eV (0.7%), a wider cell (where the site was the same) by 0.01 eV (0.8%), and more held layers by 0.04 eV (3.3%), where the percentages are of those energies' mean size. By rev-vdW-DF2's static energies this ending would take up more Si even at the film's Si-poor limit, so a lone fragment here binds to a face that would probably be partly covered. The solid TiSi2 of a cycle's reactions is the usual form, against which this one's static energy is -0.015 eV an atom in rev-vdW-DF2. The film is taken to be this form of the crystal, though it may grow in another, or be amorphous.", "method": "Plane-wave PAW DFT. rev-vdW-DF2 made the structures and vibrations, from starts that learned potentials proposed, and r²SCAN+rVV10, optB88-vdW and RPBE are single points on those structures. optB88-vdW is close kin to rev-vdW-DF2, so their agreement shows little, and RPBE has no dispersion, so it binds large fragments too weakly. A star marks what is adsorbed. Each fragment is alone in its cell on a clean face, where a film that grows is crowded and rough. Energies are electronic, with no zero-point energy unless they say so. The slab is Ti30Si60, with its lowest 50 atoms held, in a cell of 1.36 nm² by 25 Å, with a dipole correction. Its k-mesh is 2×2 shifted for structures and 3×3 for energies, which are extrapolated from a Gaussian smearing of 0.2 eV. Each energy had a search for lower electronic states. rev-vdW-DF2's also tested for a magnet, and the other methods have spin only where it found one. Free molecules and solids were relaxed in rev-vdW-DF2 too, in cells and meshes of their own, and each method has one cutoff for them and the slab. Atoms count as bonded within 1.22 times the sum of their covalent radii plus 0.1 Å, and hollows of different stacking aren't told apart. Wavenumbers are with the slab held still, so by the reduced mass the stretch of a bond to one of its atoms is too low, by up to about half where that atom is much the lighter.", "search": "The learned potential PET-MAD relaxed 112 starts, which were made by docking it at random sites. It then tried 96 changes to the lowest. Another learned potential relaxed 144 more starts. DFT relaxed 5 of the proposed structures.", "known_errors": ["Against 9 binding energies of H, O and small molecules on Ru, Rh and Ir, derived from measurements, the mean absolute error was 0.33 eV (29% of the mean size) in rev-vdW-DF2, 0.49 (43%) in r²SCAN+rVV10, 0.33 (29%) in optB88-vdW and 0.29 (25%) in RPBE. In rev-vdW-DF2, all of them were too strong. RPBE's error is mostly that of NH₃ and two alkanes, which it binds too weakly or not at all. In rev-vdW-DF2, 7 differences between them of over 0.2 eV (0.61 on average) were 25% off, and 100% had the right sign. So rev-vdW-DF2 missed our pass mark (0.2 eV and 25%, with differences under 50% off and 85% right in sign). Trends between faces are barely tested. No measured case had a halogen, a precursor or a large ligand, or was on Mo or a compound.", "In all 26 whole reactions that were checked against tabulated enthalpies (of metal halides, carbonyls and RuO₄), all four methods put the way from the gaseous precursor to the film too far uphill, by a mean 1.6 to 1.9 eV a molecule (47% to 57% of the mean size). Their spread doesn't show this error, and how it's shared among the steps is unknown.", "A random 75 early fragments were searched again, about three times as hard and from another seed. In rev-vdW-DF2 that found a state over 0.1 eV lower (3% of a mean formation energy) in 6 of them, by at most 0.8 eV. The larger ones among them had had about 50 to 65 starts on PET-MAD, where later ones have 112."], "first_starts_that_became_something_else_on_PET-MAD": {"Ti(N(CH3)2)2* + Cl*": 3}, "formation_energy_eV": {"reaction": "Ti(solid) + 4 CH4(g) + 2 NH3(g) + HCl(g) → Ti(N(CH3)2)2Cl* + 5.5 H2(g)", "rev-vdW-DF2": -0.55, "r²SCAN+rVV10": -0.45, "optB88-vdW": -0.77, "RPBE": 2.06, "range": "2.83 eV, 296% of their mean size (0.32 eV without RPBE)", "signs": "differ, but only by RPBE's"}, "in_rev-vdW-DF2": {"bonded": "Ti to 4 Si and 2 Ti; N to 1 Si (×2)", "bonds_to_the_slab_Å": {"Ti1–Si(s)": [2.67, 2.67, 2.85, 3.04], "Ti1–Ti(s)": [2.97, 3.09], "N6–Si(s)": [1.84], "N15–Si(s)": [1.85]}, "own_bonds_Å": {"Ti1–N6": 2.3, "C2–N6": 1.48, "N6–C7": 1.47, "Ti1–N15": 2.22, "C11–N15": 1.48, "N15–C16": 1.48, "Ti1–Cl20": 2.29}, "bader_charge_e": -0.56, "bader_charges_e": {"Ti1": 1.46, "C2": 0.3, "N6": -1.37, "C7": 0.29, "C11": 0.28, "N15": -1.4, "C16": 0.29, "Cl20": -0.61}, "work_function_eV": {"clean": 4.95, "with_it": 4.37}, "d_band_centre_of_the_bonded_atoms_when_clean_eV": 1.01, "largest_move_of_a_slab_atom_Å": 0.2, "poses_and_their_eV_above_it_on_the_structures_mesh": [["Ti to 4 Si and 2 Ti; N to 1 Si (×2)", 0.0], ["Ti to 3 Si and 1 Ti; N to 1 Si (×2)", 0.07], ["Ti to 4 Si and 1 Ti; N to 1 Si (×2)", 0.15], ["Ti to 4 Si and 2 Ti; N to 1 Si (×2)", 0.18]], "structure_Å": "Ti1 0.00 0.00 1.11; C2 2.59 1.24 2.69; H3 2.31 0.91 3.70; H4 3.29 2.09 2.75; H5 3.09 0.40 2.19; N6 1.38 1.64 1.94; C7 0.64 2.62 2.75; H8 1.28 3.49 2.98; H9 0.31 2.16 3.69; H10 -0.24 2.99 2.20; C11 -2.57 1.28 2.20; H12 -2.25 2.15 1.61; H13 -3.66 1.33 2.32; H14 -2.10 1.32 3.20; N15 -2.18 0.02 1.52; C16 -2.71 -1.12 2.31; H17 -2.35 -1.03 3.35; H18 -3.81 -1.10 2.30; H19 -2.35 -2.07 1.91; Cl20 0.37 -1.01 3.13; Si(s) -0.59 -0.55 -1.82; Ti(s) 1.93 -0.34 -1.11; Ti(s) -0.76 2.02 -1.11; Si(s) 0.22 -2.27 -0.27; Si(s) -2.48 -0.01 -0.30; Si(s) 1.54 1.95 0.13"}, "run_times": ["a search for a fragment's poses with the learned potential PET-MAD (110 atoms): 1,128 s on 16 vCPUs (Intel Xeon).", "relaxations with a learned potential, and not DFT (110 atoms): 32 s on one shared H100.", "rev-vdW-DF2 relaxation of a slab, 6 runs (90 to 110 atoms): 52 to 460 s each on 16 vCPUs (AMD EPYC, Intel Xeon).", "rev-vdW-DF2 single point on a slab, with a search for lower electronic states, 4 runs (90 to 110 atoms): 31 to 1,001 s each on 16 vCPUs (AMD EPYC, Intel Xeon).", "r²SCAN+rVV10 single point on a slab, with a search for lower electronic states, 2 runs (90 to 110 atoms): 119 to 181 s each on 16 vCPUs (AMD EPYC).", "optB88-vdW single point on a slab, with a search for lower electronic states, 2 runs (90 to 110 atoms): 33 to 186 s each on 16 vCPUs (AMD EPYC, Intel Xeon).", "RPBE single point on a slab, with a search for lower electronic states, 2 runs (90 to 110 atoms): 39 to 44 s each on 16 vCPUs (AMD EPYC).", "rev-vdW-DF2 force constants of an adsorbate by finite differences in the DFT code, 4 runs (110 atoms): 543 to 1,512 s each on 16 vCPUs (AMD EPYC, Intel Xeon)."]}